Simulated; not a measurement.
{"formula": "BaSb2B2O7", "space_group": "R32", "property": "point defect", "of": {"defect": "K on Ba's site"}, "method": {"name": "HSE06 supercell at one k-point, with the atoms held where r²SCAN left them after a search in PBEsol, and corrected for its size", "program": "VASP 6.6.1, with our DFT code for the band gap and the permittivities, and pydefect 0.10.1 for the correction", "known_error": "Only two deep acceptors' levels were checked, which were 0.06 and 0.13 eV deeper than measured; it binds localised holes less deeply than our study in r²SCAN, by up to 2 eV in the widest gaps."}, "notes": ["Charges from +1 to −1 were calculated, in a supercell of 72 atoms whose images lie 10.2 Å apart. There, at one mean-value k-point, away from Γ, VASP relaxed nine defect structures with PBEsol, and then, with r²SCAN, the best at each charge that the defect held. A relaxation stops, often at its first step in the second functional, once it is predicted to gain under 4 meV more in the first or 8 meV in the second, and that gain is counted. One that runs out of steps may have up to 50 meV left. The size correction (after Kumagai and Oba) uses a static permittivity of 12.1 to 14.1 by axis.", "Only the nearest neighbours are listed, so longer bonds may be left out.", "The remaining notes are on the crystal's structure and ground state.", "The gap in r²SCAN is typically 20 to 30% too narrow, by our tests."], "caution": "Some of these results are doubtful; see the notes after them.", "structure": {"cell": {"a": 5.102, "c": 22.035}, "sites": [["Ba", "3a", 0, 0, 0], ["Sb", "6c", 0, 0, 0.209], ["B", "6c", 0, 0, 0.4337], ["O", "3b", 0, 0, 0.5], ["O", "18f", 0.0282, 0.5672, 0.0749]], "relaxed_in": "r²SCAN", "starting_structure": "a calculated one, made by putting other elements into a structure from the Materials Project or the Crystallography Open Database and relaxing it with the learned potential PET-OMat"}, "values": {"host_band_gap_eV": 3.59, "stable_charges": [0, -1], "further_charges_may_be_stable": true, "transition_levels": [{"charges": "0/-1", "above_valence_band_eV": null, "below_conduction_band_eV": null}]}, "ground_state": {"method": "r²SCAN", "program": "our DFT code", "energy_above_hull_meV_per_atom": 8, "magnetic_order": "none"}, "notes_on_the_results": {"notes": ["VASP then ran HSE06 on two of the defect's structures and on the perfect cell, with the atoms held. Those are the states that were stable in r²SCAN or might become so, and the hybrid hasn't tested any other charge. The valence-band top is the perfect cell's highest level, moved by r²SCAN's step from its k-point to the true top, and the gap of 3.6 eV is HSE06's by our DFT code. These values leave out spin–orbit coupling, which hardly changes the ground state's gap.", "As the Fermi level rises through the gap, the defect's charge goes from 0 to −1. (0/−1) isn't settled: at a charge of 0, the study in r²SCAN, with self-interaction taken out, traps its hole, and the hybrid binds it less than that study does, and by under 0.6 eV if at all, on a structure from that study. It isn't known whether the defect can turn positive.", "Counting from the valence-band top, the study from r²SCAN's energies, in the same gap, has (0/−1) at 0.52 eV. That study's energy at a charge of 0 isn't plain r²SCAN's, whose self-interaction tends to spread a carrier. The trapped hole's energy is taken from its orbital, as calculated in the same structure without that carrier.", "At a charge of −1, it has 12 O at 2.84 to 3.33 Å, where Ba had 12 O at 2.82 to 3.27 Å.", "With self-interaction taken out, the study in r²SCAN traps a hole 0.52 eV from the valence-band top, at a charge of 0. Methods can differ by half an eV or more on such a carrier, even on one structure.", "These further numbers aren't settled. A state at a charge of 0 isn't counted, since a carrier is bound less than in r²SCAN with its self-interaction taken out. If it is counted, then by HSE06's own states, at 0 and −1, (0/−1) lies 0.16 eV inside the valence band. The energy of so spread a hole depends on the cell. At its one k-point, the perfect crystal's highest filled level lies 0.16 eV below the valence-band top, and the hole gains up to 0.13 eV by exchange with itself.", "No starting structure put a second hole into the first one's distortion, so a state with two may lie lower than any here, which would deepen its level or add one.", "HSE06 often makes so wide a gap too narrow, by a few tenths of an eV or, in the widest, by over 2 eV, so levels may lie further from one edge or both than is given, and one just inside the true gap may be missed."]}, "run_times": {"this_property": ["Our DFT code, r²SCAN single point (12 atoms, 64 k-points): 6 s on 4 vCPUs (AMD EPYC).", "Our DFT code, HSE06 single point with band energies (12 atoms, 64 k-points, bands at 4 k-points): 79 s on 16 vCPUs (Intel Xeon).", "Our DFT code, r²SCAN single point with band energies (12 atoms, 108 k-points, bands at 4 k-points): 10 s on 4 vCPUs (Intel Xeon).", "Our DFT code, r²SCAN DFPT Γ-point phonons, permittivity and Born charges with their ground state (12 atoms, 64 k-points, further k-points of its own for the field's response): 96 s on 4 vCPUs (Intel Xeon Platinum 8175M).", "Our DFT code, r²SCAN DFPT Γ-point phonons with their ground state (12 atoms, 196 k-points): 26 s on 16 vCPUs (Intel Xeon).", "pydefect, finite-size charge corrections, 19 runs: 2 to 3 s each on 4 vCPUs, summing to 48 s.", "Its runs, timed or not, include those on the perfect crystal, and the semilocal search for the defect's structures."]}}